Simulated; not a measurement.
{"formula": "CoTiI6", "space_group": "C2/m", "property": "band gap", "method": {"name": "HSE06, without phonons or spin–orbit coupling, but for the values that name the coupling", "program": "dft", "known_error": "In our tests on 44 magnetic insulators of 3d metals, HSE06 missed the measured gap, mostly an edge of absorption, by 0.7 eV on average, and was usually too wide."}, "notes": ["Whether the gap is direct is judged in the zone of the magnetic cell, which is twice as large as the crystal's primitive cell and folds its bands.", "That is with the moments along c, and is only an estimate, since a magnet's band edges may be other states in the two methods.", "The remaining notes are on the crystal's structure and ground state.", "r²SCAN+U+rVV10 can choose the wrong magnetic order, or give one to a crystal that really has none."], "caution": "The crystal's structure or ground state is in some doubt; see the notes after the results.", "values": {"band_gap_eV": 1.63, "gap_type": "indirect, but nearly direct", "least_direct_gap_eV": 1.64, "band_gap_with_spin_orbit_eV": 1.46, "sizes_of_the_largest_moments_within_atomic_spheres_μB": {"Co": 2.61}}, "structure": {"cell": {"a": 7.05, "b": 12.239, "c": 6.599, "beta": 89.56}, "sites": [["Co", "2a", 0, 0, 0], ["Ti", "2c", 0, 0, 0.5], ["I", "4i", 0.3174, 0, 0.2553], ["I", "8j", 0.1555, 0.1581, 0.7464]], "relaxed_in": "r²SCAN+U+rVV10 (U = 2.3 eV on Co and 1.4 eV on Ti)", "starting_structure": "a calculated one from the Alexandria database"}, "ground_state": {"method": "r²SCAN+U+rVV10", "program": "dft", "energy_above_hull_meV_per_atom": 25, "band_gap_eV": 1.07, "band_gap_with_spin_orbit_eV": 0.9, "magnetic_order": "antiferromagnetic"}, "notes_on_the_results": {"notes": ["The gap with spin–orbit coupling is HSE06's, less the 0.17 eV that the coupling takes from the gap in r²SCAN+U+rVV10 on this structure.", "The remaining notes are on the crystal's structure and ground state.", "The crystal's structure is within 0.1 Å of space group P-31m.", "The ground state's band edges weren't searched for again with spin–orbit coupling, so its gap with that may be too wide."]}, "run_times": {"this_property": ["HSE06 single point with band energies (16 atoms, 18 k-points, bands at 4 k-points, spin-polarised): 2.3 min on 32 vCPUs (Intel Xeon)."]}}